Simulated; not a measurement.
{"formula": "Na2AgMnBr5", "space_group": "Cmc2_1", "property": "Bader charges", "method": {"name": "r²SCAN+U+rVV10 (U = 1.7 eV on Mn), with Bader's analysis of the density", "program": "our DFT code", "known_error": "In our tests on over 100 crystals, our DFT code's and VASP's mean charges of an element differed by 0.01 e in the median, and by about 0.3 e at most, in perchlorates, where our DFT code's match a calculation with all the electrons."}, "notes": ["Sites are numbered by element in the order of the structure's list, and are given only where an element's atoms differ by 0.05 e or more.", "A Bader charge is not an oxidation state: in a salt it's usually smaller, and in an alloy it also counts how the atoms share the space.", "Our own script averages the atoms' charges, and gives any maximum of the density on a bond between two like atoms of a non-metal or metalloid to those atoms.", "The remaining notes are on the crystal's structure and ground state.", "In our tests on five chlorides and bromides, the gap in r²SCAN with a U was up to 1.5 eV too narrow.", "r²SCAN+U+rVV10 can choose the wrong magnetic order, or give one to a crystal that really has none."], "caution": "The crystal's structure or ground state is in some doubt; see the notes after the results.", "structure": {"cell": {"a": 4.075, "b": 19.779, "c": 11.728}, "sites": [["Na", "4a", 0, 0.0948, 0], ["Na", "4a", 0, 0.111, 0.3575], ["Ag", "4a", 0, 0.2293, 0.6942], ["Mn", "4a", 0, 0.4055, 0.1555], ["Br", "4a", 0, 0.0314, 0.7343], ["Br", "4a", 0, 0.3215, 0.3378], ["Br", "4a", 0, 0.3014, 0.0229], ["Br", "4a", 0, 0.363, 0.6805], ["Br", "4a", 0, 0.5187, 0.4716]], "relaxed_in": "r²SCAN+U+rVV10 (U = 1.7 eV on Mn)", "starting_structure": "a calculated one from the Alexandria database"}, "values": {"mean_charges_e": {"Na": 0.89, "Ag": 0.48, "Mn": 1.31, "Br": -0.72}, "charges_of_unlike_sites_e": {"Br1": -0.71, "Br2": -0.66, "Br3": -0.67, "Br4": -0.75, "Br5": -0.79}, "mean_basin_volumes_Å3": {"Na": 10.4, "Ag": 21.5, "Mn": 12.9, "Br": 36.2}}, "ground_state": {"method": "r²SCAN+U+rVV10", "program": "our DFT code", "energy_above_hull_meV_per_atom": 62, "magnetic_order": "antiferromagnetic"}, "notes_on_the_results": {"notes": ["The remaining notes are on the crystal's structure and ground state.", "The crystal's relaxation moved far from the starting structure."]}, "run_times": {"this_property": ["Our DFT code, r²SCAN+U+rVV10 single point with Bader charges (36 atoms, 40 k-points, spin-polarised): 1.9 min on 16 vCPUs (Intel Xeon)."]}}